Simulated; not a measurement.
{"formula": "NaNbS2", "space_group": "P6_3/mmc", "property": "band gap under pressure", "method": {"name": "r²SCAN, from cells of slightly less and more volume with the shape and atoms relaxed, at 0 K", "program": "dft", "known_error": "In our tests of r²SCAN on nine mostly stiff crystals without moments, the gap's dE/d ln V was on average 1.0 eV from the measured one and its dE/dP 7 meV per GPa, though a soft crystal's error per GPa can be many times that."}, "structure": {"cell": {"a": 3.416, "c": 14.148}, "sites": [["Na", "2a", 0, 0, 0], ["Nb", "2b", 0, 0, 0.25], ["S", "4f", "1/3", "2/3", 0.1402]], "relaxed_in": "r²SCAN", "starting_structure": "a measured one from the Crystallography Open Database"}, "values": {"gap_slope_with_pressure_meV_per_GPa": 14.9, "gap_slope_with_log_volume_eV": -1.24, "least_direct_gap_slope_with_log_volume_eV": -2.71, "hydrostatic_bulk_modulus_GPa": 82.8}, "ground_state": {"method": "r²SCAN", "program": "dft", "energy_above_hull_meV_per_atom": 0, "band_gap_eV": 0.79, "magnetic_order": "none"}, "notes_on_the_results": {"notes": ["With 2% less and more volume (steps of 0.02 in ln V), and the shape and atoms relaxed, the pressure changes by +1.73 and −1.58 GPa, which is a bulk modulus of 82.8 GPa. Each 1% of volume changes a by 0.29% and c by 0.41%.", "The r²SCAN gap changes by +24 meV when squeezed and by −25 meV when stretched, so dE/d ln V is −1.24 eV and dE/dP is 14.9 meV per GPa.", "The least direct gap changes by +55 meV when squeezed and by −54 meV when stretched, so its dE/d ln V is −2.71 eV and its dE/dP is 32.8 meV per GPa.", "The remaining notes are on the crystal's structure and ground state.", "At its size, the gap in r²SCAN is typically 20 to 40% too narrow, by our tests, and can be under half the real one."]}, "run_times": {"this_property": ["r²SCAN relaxation in a fixed cell, 5 runs (8 atoms, 363 k-points): from 9 s (1 step) to 21 s (3 steps) on 4 vCPUs (AMD EPYC), summing to 71 s.", "r²SCAN single point with band energies, 3 runs (8 atoms, 243 k-points, bands at 33 k-points): 11 s each on 4 vCPUs (AMD EPYC), summing to 33 s.", "Together these used 6.9 vCPU-minutes."]}}